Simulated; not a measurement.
{"formula": "Lu2Se3", "space_group": "Fddd", "property": "refractive index and optical absorption", "method": {"name": "r²SCAN+rVV10 by independent particles, moved to HSE06's gap, without excitons, local fields, phonons or spin–orbit coupling", "program": "dft", "known_error": "In our tests on 54 crystals with direct gaps over 1.2 eV, it missed the refractive index measured below the gap by 3% on average, while Abbe numbers were about a quarter too high, and absorption near the edge was often only half the measured."}, "notes": ["The onsets share the error of HSE06's gap. In our tests on 150 semiconductors to which it gave 1 to 4 eV, HSE06 missed the measured gap by 0.3 eV on average, and was up to about 1 eV too narrow in ionic ones.", "The remaining notes are on the crystal's structure and ground state.", "The gap in r²SCAN+rVV10 is typically 20 to 30% too narrow, by our tests."], "caution": "Some of these results are doubtful; see the notes after them.", "structure": {"origin_choice": 2, "cell": {"a": 7.962, "b": 11.194, "c": 23.798}, "sites": [["Lu", "16g", 0.125, 0.125, 0.0413], ["Lu", "16g", 0.125, 0.125, 0.3771], ["Se", "16e", 0.3709, 0.125, 0.125], ["Se", "32h", 0.1198, 0.3734, 0.2068]], "relaxed_in": "r²SCAN+rVV10", "starting_structure": "a calculated one from the Materials Project"}, "values": {"refractive_index_at_long_wavelengths": 2.59, "electronic_permittivity": 6.7, "refractive_index_at_589_nm": 2.81, "birefringence_at_long_wavelengths": 0.01, "birefringence_at_589_nm": 0.004, "abbe_number": null, "onset_of_direct_absorption_at_1_per_μm_eV": 2.86, "onset_above_band_gap_eV": 0.9, "onset_of_direct_absorption_at_10_per_μm_eV": 3.13, "direct_absorption_at_589_nm_per_μm": 0, "efficiency_of_an_ideal_solar_cell_0.5_μm_thick_by_direct_absorption_percent": 5.2}, "ground_state": {"method": "r²SCAN+rVV10", "program": "dft", "energy_above_hull_meV_per_atom": 0, "magnetic_order": "none"}, "notes_on_the_results": {"notes": ["Every transition is moved up by 0.46 eV, which makes the least direct gap 1.98 eV, as in HSE06. That is also its band gap, to within 0.02 eV.", "The transition across r²SCAN+rVV10's least direct gap, at Γ, is forbidden or nearly so: its Kane energy 2|p|²/m is under 0.01 eV. The first transition at that point whose mean Kane energy is 1 eV or more lies 1.18 eV higher.", "Direct absorption that is under 1 per μm, but can still matter in a thick piece, begins at the least direct gap of 1.98 eV.", "Some polarisation reaches 1 per μm at 2.66 eV, and at 3.00 eV all of them do, a spread of 0.34 eV. By axis, it is first reached at 2.66 eV along a, 2.96 eV along b and 3.00 eV along c.", "Up to 9 eV, the mean ε₂, smoothed by 0.1 eV, has peaks of 9.6 at 3.7 eV and 8.4 at 7.3 eV.", "The mean index rises by 0.2313 from 656 to 486 nm, for an Abbe number of 7.8, which doesn't count, since the crystal absorbs at or near those wavelengths.", "Sunlight (AM1.5G) offers 15.3 mA/cm² above the band gap of 1.97 eV, of which a film 500 nm thick on a mirror, with no reflection at its front, absorbs 3.5. With only the radiative loss of a perfect absorber with that gap, a film's efficiency would be 5.2%.", "Spin–orbit coupling, which is left out, narrows the least direct gap by 0.17 eV, and may move the onsets by as much.", "The remaining notes are on the crystal's structure and ground state.", "Learned potentials relaxed some other structures of this formula and put them higher, and DFT didn't calculate them, so one may still be lower."]}, "run_times": {"this_property": ["HSE06 single point with band energies (20 atoms, 25 k-points, bands at 5 k-points): 28 s on 32 vCPUs (AMD EPYC).", "r²SCAN+rVV10 single point with independent-particle optics (20 atoms, 32 k-points, 332 bands, k·p interpolation between the k-points): 4.4 min on 4 vCPUs (AMD EPYC).", "r²SCAN+rVV10 single point with independent-particle optics (20 atoms, 32 k-points, 1 k-point for the optics, 76 empty bands): 87 s on 4 vCPUs (AMD EPYC).", "Together these used 38 vCPU-minutes."]}}